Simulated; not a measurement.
{"material": "amorphous Nd₀.₇Hf₀.₃O₁.₆₅ on GaN", "family": "amorphous insulators on GaN and silicon carbide", "design": {"channel": "GaN", "host": "Nd", "guest": "Hf", "share": 0.3, "nitrogen": 0}, "what": "one periodic stack of amorphous Nd₀.₇Hf₀.₃O₁.₆₅ and GaN(0001), with two interfaces", "formula": "Ga120Hf11Nd26H18N120O70", "method": "Quenched from the melt with the learned potential PET-MAD, and partly relaxed in r²SCAN (our DFT code) with the channel's inner planes held. The barriers use this stack's line-up, HSE06 edges for the channel, and dielectric-dependent PBE0 edges for the vibrating glass. The channel is two mirrored halves, whose backs are capped with hydrogen and face each other across a gap.", "check_against_measurements": {"summary": "Barriers for holes were compared with 18 photoemission values from three groups, mostly of simple oxides on GaN. A change of insulator within one group's values was 0.63 eV off, against 1.03 eV for predicting no change, but among the metal oxides alone it was hardly better than predicting no change. Barriers for electrons failed the same check (1.6 eV off, no better than no change), and oxynitrides, the interface's own dipole and the other properties are unchecked.", "properties": {"barrier for holes": {"bar": "missed, with an error in a change of 0.63 eV, where 0.5 was allowed and predicting no change gives 1.03", "least_change_taken_as_resolved": "0.65 eV"}}, "failed": {"barrier for electrons": "an error in a change of 1.63 eV, against a bar of 0.50 and 1.60 for predicting no change"}}, "known_limit": "Against 12 measured cases on GaN and SiC, ten of this method's conduction edges were within about 0.8 eV, as often high as low. MgO's was about 3 eV too low, and that of an oxide of Al and Ti 1.5 eV too high. So a change in the barrier for electrons between insulators was no better than predicting none. Where our DFT code holds a lanthanide's 4f shell in the core, it uses pslibrary's PAW files with an added f projector. That projector was set by agreement with VASP, so a repeat in VASP isn't wholly independent.", "caveats": ["The learned potential treated Nd as La. DFT has Nd with its 4f shell in the core, so the edges leave out any 4f levels.", "By our own rule, a cell is partly crystallised if its cations' strongest Bragg peak is over half a perfect crystal's. Glassy ones have 0.15 to 0.4 of it, and some lie between.", "The hybrid's gaps of these glasses can miss those of real films by about 2 eV either way. Silica's is 9.9 eV against a measured 8.9 (Afanas'ev and Stesmans, 2000), and MgO's barriers on GaN are 2.3 eV for holes and 0.1 for electrons, against a measured 1.2 and 2.8 (Supardan and colleagues, 2019)."], "quench_ps": 13.8, "partly_crystallised": false, "strongest_bragg_peak_of_the_cations": 0.351, "barriers_ev": {"electrons": 1.839, "holes": 0.425}, "r2scan_gap_at_one_k_point_ev": 1.812, "largest_force_left_ev_angstrom": 0.255, "structure_from_learned_potential": {"lattice_angstrom": [[9.567, 5.524, 0.0], [-9.567, 5.524, 0.0], [0.0, 0.0, 46.694]], "sites_fractional": [["Ga", 0.0011, 0.5021, 0.6031], ["Ga", 0.1656, 0.8321, 0.5921], ["Ga", 0.0088, 0.9979, 0.5994], ["Ga", 0.1615, 0.322, 0.5992], ["Ga", 0.3488, 0.6603, 0.6009], ["Ga", 0.3372, 0.1699, 0.6027], ["Ga", 0.4905, 0.514, 0.6012], ["Ga", 0.6747, 0.8357, 0.6014], ["Ga", 0.4904, 0.9864, 0.6015], ["Ga", 0.6667, 0.3409, 0.6012], ["Ga", 0.8263, 0.6598, 0.5979], ["Ga", 0.8299, 0.166, 0.6017], ["N", 0.1761, 0.6669, 0.5896], ["N", 0.3329, 0.0014, 0.5869], ["N", 0.1711, 0.1614, 0.5857], ["N", 0.32, 0.488, 0.5844], ["N", 0.5064, 0.8323, 0.5867], ["N", 0.4988, 0.3432, 0.5892], ["N", 0.6635, 0.6664, 0.5861], ["N", 0.8414, 0.0042, 0.5876], ["N", 0.6571, 0.1636, 0.5889], ["N", 0.837, 0.4988, 0.5863], ["N", 0.9956, 0.8255, 0.5849], ["N", 0.9979, 0.3345, 0.5881], ["Ga", 0.1678, 0.6635, 0.5451], ["Ga", 0.336, 0.0031, 0.5445], ["Ga", 0.1678, 0.1663, 0.5447], ["Ga", 0.332, 0.4981, 0.5439], ["Ga", 0.5013, 0.8336, 0.5451], ["Ga", 0.4996, 0.3352, 0.5463], ["Ga", 0.6652, 0.6665, 0.5447], ["Ga", 0.8341, 0.0008, 0.5456], ["Ga", 0.6656, 0.1664, 0.5462], ["Ga", 0.8339, 0.4991, 0.5449], ["Ga", 0.9977, 0.8328, 0.5433], ["Ga", 0.9996, 0.3333, 0.5459], ["N", 0.0, 0.5, 0.5316], ["N", 0.1667, 0.8333, 0.5316], ["N", 0.0, 0.0, 0.5316], ["N", 0.1667, 0.3333, 0.5316], ["N", 0.3333, 0.6667, 0.5316], ["N", 0.3333, 0.1667, 0.5316], ["N", 0.5, 0.5, 0.5316], ["N", 0.6667, 0.8333, 0.5316], ["N", 0.5, 0.0, 0.5316], ["N", 0.6667, 0.3333, 0.5316], ["N", 0.8333, 0.6667, 0.5316], ["N", 0.8333, 0.1667, 0.5316], ["Ga", 0.0, 0.5, 0.4896], ["Ga", 0.1667, 0.8333, 0.4896], ["Ga", 0.0, 0.0, 0.4896], ["Ga", 0.1667, 0.3333, 0.4896], ["Ga", 0.3333, 0.6667, 0.4896], ["Ga", 0.3333, 0.1667, 0.4896], ["Ga", 0.5, 0.5, 0.4896], ["Ga", 0.6667, 0.8333, 0.4896], ["Ga", 0.5, 0.0, 0.4896], ["Ga", 0.6667, 0.3333, 0.4896], ["Ga", 0.8333, 0.6667, 0.4896], ["Ga", 0.8333, 0.1667, 0.4896], ["N", 0.1667, 0.6667, 0.4759], ["N", 0.3333, 1.0, 0.4759], ["N", 0.1667, 0.1667, 0.4759], ["N", 0.3333, 0.5, 0.4759], ["N", 0.5, 0.8333, 0.4759], ["N", 0.5, 0.3333, 0.4759], ["N", 0.6667, 0.6667, 0.4759], ["N", 0.8333, 1.0, 0.4759], ["N", 0.6667, 0.1667, 0.4759], ["N", 0.8333, 0.5, 0.4759], ["N", 0.0, 0.8333, 0.4759], ["N", 1.0, 0.3333, 0.4759], ["Ga", 0.1667, 0.6667, 0.434], ["Ga", 0.3333, 1.0, 0.434], ["Ga", 0.1667, 0.1667, 0.434], ["Ga", 0.3333, 0.5, 0.434], ["Ga", 0.5, 0.8333, 0.434], ["Ga", 0.5, 0.3333, 0.434], ["Ga", 0.6667, 0.6667, 0.434], ["Ga", 0.8333, 1.0, 0.434], ["Ga", 0.6667, 0.1667, 0.434], ["Ga", 0.8333, 0.5, 0.434], ["Ga", 0.0, 0.8333, 0.434], ["Ga", 1.0, 0.3333, 0.434], ["N", 0.0, 0.5, 0.4203], ["N", 0.1667, 0.8333, 0.4203], ["N", 0.0, 0.0, 0.4203], ["N", 0.1667, 0.3333, 0.4203], ["N", 0.3333, 0.6667, 0.4203], ["N", 0.3333, 0.1667, 0.4203], ["N", 0.5, 0.5, 0.4203], ["N", 0.6667, 0.8333, 0.4203], ["N", 0.5, 0.0, 0.4203], ["N", 0.6667, 0.3333, 0.4203], ["N", 0.8333, 0.6667, 0.4203], ["N", 0.8333, 0.1667, 0.4203], ["Ga", 0.0, 0.5, 0.3784], ["Ga", 0.1667, 0.8333, 0.3784], ["Ga", 0.0, 0.0, 0.3784], ["Ga", 0.1667, 0.3333, 0.3784], ["Ga", 0.3333, 0.6667, 0.3784], ["Ga", 0.3333, 0.1667, 0.3784], ["Ga", 0.5, 0.5, 0.3784], ["Ga", 0.6667, 0.8333, 0.3784], ["Ga", 0.5, 0.0, 0.3784], ["Ga", 0.6667, 0.3333, 0.3784], ["Ga", 0.8333, 0.6667, 0.3784], ["Ga", 0.8333, 0.1667, 0.3784], ["N", 0.1667, 0.6667, 0.3647], ["N", 0.3333, 1.0, 0.3647], ["N", 0.1667, 0.1667, 0.3647], ["N", 0.3333, 0.5, 0.3647], ["N", 0.5, 0.8333, 0.3647], ["N", 0.5, 0.3333, 0.3647], ["N", 0.6667, 0.6667, 0.3647], ["N", 0.8333, 1.0, 0.3647], ["N", 0.6667, 0.1667, 0.3647], ["N", 0.8333, 0.5, 0.3647], ["N", 0.0, 0.8333, 0.3647], ["N", 1.0, 0.3333, 0.3647], ["H", 0.3333, 1.0, 0.3428], ["H", 0.1667, 0.1667, 0.3428], ["H", 0.3333, 0.5, 0.3428], ["H", 0.5, 0.8333, 0.3428], ["H", 0.6667, 0.6667, 0.3428], ["H", 0.6667, 0.1667, 0.3428], ["H", 0.8333, 0.5, 0.3428], ["H", 0.0, 0.8333, 0.3428], ["H", 1.0, 0.3333, 0.3428], ["Ga", 0.0007, 0.4985, 0.0002], ["Ga", 0.1666, 0.8303, 0.0103], ["Ga", 0.0186, 0.0092, 0.9994], ["Ga", 0.1736, 0.3407, 0.9975], ["Ga", 0.3342, 0.6753, 0.9979], ["Ga", 0.3463, 0.1628, 0.0007], ["Ga", 0.5014, 0.4964, 0.9976], ["Ga", 0.6657, 0.8265, 0.9974], ["Ga", 0.5021, 0.9975, 0.0093], ["Ga", 0.6735, 0.3393, 0.0009], ["Ga", 0.8401, 0.6725, 0.9983], ["Ga", 0.8394, 0.1633, 0.9973], ["N", 0.167, 0.6638, 0.0152], ["N", 0.3346, 0.9951, 0.0171], ["N", 0.182, 0.1765, 0.0132], ["N", 0.3385, 0.5085, 0.0119], ["N", 0.5043, 0.832, 0.0144], ["N", 0.5054, 0.334, 0.0142], ["N", 0.6689, 0.6634, 0.0126], ["N", 0.8394, 0.9965, 0.0115], ["N", 0.6713, 0.1663, 0.013], ["N", 0.8388, 0.5058, 0.014], ["N", 0.0034, 0.8374, 0.0148], ["N", 0.0017, 0.3308, 0.0128], ["Ga", 0.1669, 0.6634, 0.057], ["Ga", 0.3336, 0.0016, 0.0588], ["Ga", 0.1686, 0.1689, 0.0551], ["Ga", 0.3342, 0.5004, 0.0543], ["Ga", 0.5006, 0.8299, 0.0565], ["Ga", 0.5009, 0.3347, 0.0556], ["Ga", 0.6664, 0.6655, 0.0545], ["Ga", 0.8336, 0.9992, 0.0542], ["Ga", 0.6704, 0.1695, 0.0563], ["Ga", 0.8346, 0.5018, 0.0555], ["Ga", 0.997, 0.8336, 0.0568], ["Ga", 0.0007, 0.3325, 0.0548], ["N", 0.0, 0.5, 0.0693], ["N", 0.1667, 0.8333, 0.0693], ["N", 0.0, 0.0, 0.0693], ["N", 0.1667, 0.3333, 0.0693], ["N", 0.3333, 0.6667, 0.0693], ["N", 0.3333, 0.1667, 0.0693], ["N", 0.5, 0.5, 0.0693], ["N", 0.6667, 0.8333, 0.0693], ["N", 0.5, 0.0, 0.0693], ["N", 0.6667, 0.3333, 0.0693], ["N", 0.8333, 0.6667, 0.0693], ["N", 0.8333, 0.1667, 0.0693], ["Ga", 0.0, 0.5, 0.1112], ["Ga", 0.1667, 0.8333, 0.1112], ["Ga", 0.0, 0.0, 0.1112], ["Ga", 0.1667, 0.3333, 0.1112], ["Ga", 0.3333, 0.6667, 0.1112], ["Ga", 0.3333, 0.1667, 0.1112], ["Ga", 0.5, 0.5, 0.1112], ["Ga", 0.6667, 0.8333, 0.1112], ["Ga", 0.5, 0.0, 0.1112], ["Ga", 0.6667, 0.3333, 0.1112], ["Ga", 0.8333, 0.6667, 0.1112], ["Ga", 0.8333, 0.1667, 0.1112], ["N", 0.1667, 0.6667, 0.125], ["N", 0.3333, 1.0, 0.125], ["N", 0.1667, 0.1667, 0.125], ["N", 0.3333, 0.5, 0.125], ["N", 0.5, 0.8333, 0.125], ["N", 0.5, 0.3333, 0.125], ["N", 0.6667, 0.6667, 0.125], ["N", 0.8333, 1.0, 0.125], ["N", 0.6667, 0.1667, 0.125], ["N", 0.8333, 0.5, 0.125], ["N", 0.0, 0.8333, 0.125], ["N", 1.0, 0.3333, 0.125], ["Ga", 0.1667, 0.6667, 0.1669], ["Ga", 0.3333, 1.0, 0.1669], ["Ga", 0.1667, 0.1667, 0.1669], ["Ga", 0.3333, 0.5, 0.1669], ["Ga", 0.5, 0.8333, 0.1669], ["Ga", 0.5, 0.3333, 0.1669], ["Ga", 0.6667, 0.6667, 0.1669], ["Ga", 0.8333, 1.0, 0.1669], ["Ga", 0.6667, 0.1667, 0.1669], ["Ga", 0.8333, 0.5, 0.1669], ["Ga", 0.0, 0.8333, 0.1669], ["Ga", 1.0, 0.3333, 0.1669], ["N", 0.0, 0.5, 0.1806], ["N", 0.1667, 0.8333, 0.1806], ["N", 0.0, 0.0, 0.1806], ["N", 0.1667, 0.3333, 0.1806], ["N", 0.3333, 0.6667, 0.1806], ["N", 0.3333, 0.1667, 0.1806], ["N", 0.5, 0.5, 0.1806], ["N", 0.6667, 0.8333, 0.1806], ["N", 0.5, 0.0, 0.1806], ["N", 0.6667, 0.3333, 0.1806], ["N", 0.8333, 0.6667, 0.1806], ["N", 0.8333, 0.1667, 0.1806], ["Ga", 0.0, 0.5, 0.2225], ["Ga", 0.1667, 0.8333, 0.2225], ["Ga", 0.0, 0.0, 0.2225], ["Ga", 0.1667, 0.3333, 0.2225], ["Ga", 0.3333, 0.6667, 0.2225], ["Ga", 0.3333, 0.1667, 0.2225], ["Ga", 0.5, 0.5, 0.2225], ["Ga", 0.6667, 0.8333, 0.2225], ["Ga", 0.5, 0.0, 0.2225], ["Ga", 0.6667, 0.3333, 0.2225], ["Ga", 0.8333, 0.6667, 0.2225], ["Ga", 0.8333, 0.1667, 0.2225], ["N", 0.1667, 0.6667, 0.2362], ["N", 0.3333, 1.0, 0.2362], ["N", 0.1667, 0.1667, 0.2362], ["N", 0.3333, 0.5, 0.2362], ["N", 0.5, 0.8333, 0.2362], ["N", 0.5, 0.3333, 0.2362], ["N", 0.6667, 0.6667, 0.2362], ["N", 0.8333, 1.0, 0.2362], ["N", 0.6667, 0.1667, 0.2362], ["N", 0.8333, 0.5, 0.2362], ["N", 0.0, 0.8333, 0.2362], ["N", 1.0, 0.3333, 0.2362], ["H", 0.3333, 1.0, 0.258], ["H", 0.1667, 0.1667, 0.258], ["H", 0.3333, 0.5, 0.258], ["H", 0.5, 0.8333, 0.258], ["H", 0.6667, 0.6667, 0.258], ["H", 0.6667, 0.1667, 0.258], ["H", 0.8333, 0.5, 0.258], ["H", 0.0, 0.8333, 0.258], ["H", 1.0, 0.3333, 0.258], ["O", 0.546, 0.1719, 0.7127], ["Nd", 0.7202, 0.517, 0.9308], ["Nd", 0.4177, 0.6243, 0.8224], ["O", 0.0256, 0.3443, 0.8679], ["Nd", 0.7926, 0.9759, 0.7833], ["O", 0.2767, 0.0456, 0.7948], ["O", 0.2286, 0.6398, 0.9045], ["O", 0.8056, 0.7719, 0.7826], ["O", 0.4194, 0.5879, 0.7124], ["Nd", 0.5298, 0.2754, 0.8658], ["O", 0.9666, 0.0503, 0.6775], ["O", 0.3045, 0.5672, 0.7715], ["O", 0.2346, 0.2993, 0.6941], ["O", 0.5973, 0.5867, 0.9019], ["Nd", 0.3673, 0.2807, 0.8023], ["Nd", 0.9904, 0.3549, 0.9291], ["O", 0.1627, 0.8368, 0.8845], ["Nd", 0.5259, 0.764, 0.674], ["O", 0.9334, 0.9685, 0.7415], ["O", 0.8033, 0.1793, 0.8161], ["O", 0.7645, 0.7927, 0.8396], ["Hf", 0.8327, 0.0095, 0.7106], ["O", 0.9951, 0.1154, 0.8414], ["Nd", 0.7971, 0.3318, 0.7339], ["O", 0.3837, 0.846, 0.6979], ["O", 0.8303, 0.1527, 0.9578], ["O", 0.8704, 0.7032, 0.9595], ["O", 0.8149, 0.6592, 0.6371], ["O", 0.7552, 0.8007, 0.6948], ["Hf", 0.1725, 0.273, 0.8715], ["O", 0.3208, 0.2692, 0.7524], ["Nd", 0.3741, 0.8447, 0.8751], ["O", 0.5401, 0.0673, 0.8567], ["O", 0.0645, 0.1252, 0.9009], ["O", 0.3669, 0.9156, 0.7556], ["Nd", 0.7831, 0.1241, 0.8685], ["Hf", 0.8787, 0.8398, 0.6603], ["O", 0.3247, 0.7237, 0.9608], ["O", 0.7647, 0.2377, 0.9058], ["O", 0.0279, 0.4761, 0.7453], ["O", 0.6421, 0.8071, 0.9588], ["Nd", 0.5956, 0.1363, 0.9402], ["Hf", 0.1851, 0.1473, 0.6656], ["O", 0.5031, 0.2468, 0.9122], ["Nd", 0.1549, 0.3571, 0.7411], ["O", 0.3044, 0.7686, 0.8281], ["Hf", 0.7712, 0.3475, 0.8099], ["Nd", 0.2789, 0.221, 0.9367], ["O", 0.8187, 0.1825, 0.6402], ["O", 0.0381, 0.2144, 0.7804], ["O", 0.1808, 0.3541, 0.9579], ["Nd", 0.0392, 0.9243, 0.8599], ["Nd", 0.1189, 0.7243, 0.9346], ["O", 0.7218, 0.8499, 0.6395], ["Nd", 0.1944, 0.0063, 0.7477], ["Hf", 0.7735, 0.6437, 0.8138], ["O", 0.3865, 0.1213, 0.9647], ["Nd", 0.0236, 0.5721, 0.8635], ["O", 0.6823, 0.3746, 0.6403], ["Hf", 0.5273, 0.9921, 0.7283], ["Hf", 0.492, 0.6757, 0.7516], ["O", 0.0062, 0.5268, 0.643], ["Nd", 0.2222, 0.8513, 0.6709], ["Nd", 0.4725, 0.3937, 0.7149], ["O", 0.1501, 0.2765, 0.6374], ["O", 0.9688, 0.7312, 0.6816], ["O", 0.0675, 0.0252, 0.9613], ["O", 0.2166, 0.0227, 0.6941], ["O", 0.9348, 0.5489, 0.908], ["O", 0.6895, 0.9257, 0.8974], ["O", 0.4879, 0.4668, 0.9585], ["O", 0.8322, 0.3574, 0.6854], ["O", 0.5614, 0.2402, 0.808], ["Nd", 0.6086, 0.1574, 0.663], ["O", 0.054, 0.7696, 0.7491], ["O", 0.4457, 0.9346, 0.6397], ["Nd", 0.0061, 0.3187, 0.6681], ["O", 0.7722, 0.4204, 0.8474], ["O", 0.8084, 0.5069, 0.7833], ["O", 0.7179, 0.5018, 0.7029], ["O", 0.0175, 0.5182, 0.9615], ["Nd", 0.4586, 0.9932, 0.802], ["Nd", 0.1134, 0.6449, 0.7788], ["O", 0.2355, 0.381, 0.8287], ["O", 0.5788, 0.5602, 0.7521], ["O", 0.8729, 0.8174, 0.8956], ["O", 0.9636, 0.7095, 0.832], ["O", 0.3479, 0.1614, 0.6423], ["O", 0.4425, 0.6174, 0.6307], ["O", 0.6738, 0.1126, 0.7595], ["O", 0.2985, 0.394, 0.9012], ["O", 0.553, 0.8083, 0.7905], ["O", 0.0006, 0.454, 0.8127], ["Hf", 0.8355, 0.525, 0.6663], ["O", 0.29, 0.1887, 0.8557], ["Nd", 0.8317, 0.7042, 0.7358], ["Nd", 0.8612, 0.9385, 0.9365], ["Nd", 0.4089, 0.6008, 0.9307], ["O", 0.5654, 0.5088, 0.822], ["O", 0.6972, 0.34, 0.9622], ["O", 0.932, 0.2192, 0.7171], ["O", 0.6657, 0.016, 0.6918], ["Hf", 0.0291, 0.2862, 0.8179], ["Hf", 0.6785, 0.7569, 0.8786], ["O", 0.6345, 0.8712, 0.7362], ["O", 0.4803, 0.7109, 0.8668], ["O", 0.0592, 0.9645, 0.6365]]}, "structure_after_r2scan": {"lattice_angstrom": [[9.567, 5.524, 0.0], [-9.567, 5.524, 0.0], [0.0, 0.0, 46.694]], "sites_fractional": [["Ga", 0.0011, 0.5038, 0.6036], ["Ga", 0.1652, 0.8338, 0.5929], ["Ga", 0.008, 0.0007, 0.6002], ["Ga", 0.1625, 0.326, 0.6004], ["Ga", 0.3491, 0.6641, 0.6013], ["Ga", 0.3355, 0.17, 0.6042], ["Ga", 0.4913, 0.5179, 0.6022], ["Ga", 0.6734, 0.8374, 0.6017], ["Ga", 0.4935, 0.9916, 0.6017], ["Ga", 0.6668, 0.344, 0.6019], ["Ga", 0.8263, 0.663, 0.5987], ["Ga", 0.8282, 0.1677, 0.6019], ["N", 0.1755, 0.6687, 0.5894], ["N", 0.3327, 0.0032, 0.5873], ["N", 0.1712, 0.1646, 0.5866], ["N", 0.3215, 0.4913, 0.5849], ["N", 0.5065, 0.836, 0.5866], ["N", 0.4972, 0.3437, 0.5899], ["N", 0.6634, 0.6684, 0.5863], ["N", 0.8412, 0.0065, 0.5875], ["N", 0.6577, 0.1678, 0.5885], ["N", 0.837, 0.5019, 0.5868], ["N", 0.9957, 0.8284, 0.5854], ["N", 0.998, 0.336, 0.5884], ["Ga", 0.1679, 0.6639, 0.5455], ["Ga", 0.3359, 0.0034, 0.5449], ["Ga", 0.168, 0.1669, 0.5454], ["Ga", 0.332, 0.4981, 0.5445], ["Ga", 0.5015, 0.834, 0.5454], ["Ga", 0.4992, 0.3354, 0.5469], ["Ga", 0.6651, 0.6667, 0.5451], ["Ga", 0.8343, 0.0013, 0.5459], ["Ga", 0.6655, 0.1671, 0.5463], ["Ga", 0.8339, 0.4995, 0.5454], ["Ga", 0.9976, 0.833, 0.5438], ["Ga", 0.9998, 0.3335, 0.5463], ["N", 0.0, 0.5, 0.5316], ["N", 0.1667, 0.8333, 0.5316], ["N", 0.0, 0.0, 0.5316], ["N", 0.1667, 0.3333, 0.5316], ["N", 0.3333, 0.6667, 0.5316], ["N", 0.3333, 0.1667, 0.5316], ["N", 0.5, 0.5, 0.5316], ["N", 0.6667, 0.8333, 0.5316], ["N", 0.5, 0.0, 0.5316], ["N", 0.6667, 0.3333, 0.5316], ["N", 0.8333, 0.6667, 0.5316], ["N", 0.8333, 0.1667, 0.5316], ["Ga", 0.0, 0.5, 0.4896], ["Ga", 0.1667, 0.8333, 0.4896], ["Ga", 0.0, 0.0, 0.4896], ["Ga", 0.1667, 0.3333, 0.4896], ["Ga", 0.3333, 0.6667, 0.4896], ["Ga", 0.3333, 0.1667, 0.4896], ["Ga", 0.5, 0.5, 0.4896], ["Ga", 0.6667, 0.8333, 0.4896], ["Ga", 0.5, 0.0, 0.4896], ["Ga", 0.6667, 0.3333, 0.4896], ["Ga", 0.8333, 0.6667, 0.4896], ["Ga", 0.8333, 0.1667, 0.4896], ["N", 0.1667, 0.6667, 0.4759], ["N", 0.3333, 1.0, 0.4759], ["N", 0.1667, 0.1667, 0.4759], ["N", 0.3333, 0.5, 0.4759], ["N", 0.5, 0.8333, 0.4759], ["N", 0.5, 0.3333, 0.4759], ["N", 0.6667, 0.6667, 0.4759], ["N", 0.8333, 1.0, 0.4759], ["N", 0.6667, 0.1667, 0.4759], ["N", 0.8333, 0.5, 0.4759], ["N", 0.0, 0.8333, 0.4759], ["N", 1.0, 0.3333, 0.4759], ["Ga", 0.1667, 0.6667, 0.434], ["Ga", 0.3333, 1.0, 0.434], ["Ga", 0.1667, 0.1667, 0.434], ["Ga", 0.3333, 0.5, 0.434], ["Ga", 0.5, 0.8333, 0.434], ["Ga", 0.5, 0.3333, 0.434], ["Ga", 0.6667, 0.6667, 0.434], ["Ga", 0.8333, 1.0, 0.434], ["Ga", 0.6667, 0.1667, 0.434], ["Ga", 0.8333, 0.5, 0.434], ["Ga", 0.0, 0.8333, 0.434], ["Ga", 1.0, 0.3333, 0.434], ["N", 0.0, 0.5, 0.4203], ["N", 0.1667, 0.8333, 0.4203], ["N", 0.0, 0.0, 0.4203], ["N", 0.1667, 0.3333, 0.4203], ["N", 0.3333, 0.6667, 0.4203], ["N", 0.3333, 0.1667, 0.4203], ["N", 0.5, 0.5, 0.4203], ["N", 0.6667, 0.8333, 0.4203], ["N", 0.5, 0.0, 0.4203], ["N", 0.6667, 0.3333, 0.4203], ["N", 0.8333, 0.6667, 0.4203], ["N", 0.8333, 0.1667, 0.4203], ["Ga", 0.0, 0.5, 0.3784], ["Ga", 0.1667, 0.8333, 0.3784], ["Ga", 0.0, 0.0, 0.3784], ["Ga", 0.1667, 0.3333, 0.3784], ["Ga", 0.3333, 0.6667, 0.3784], ["Ga", 0.3333, 0.1667, 0.3784], ["Ga", 0.5, 0.5, 0.3784], ["Ga", 0.6667, 0.8333, 0.3784], ["Ga", 0.5, 0.0, 0.3784], ["Ga", 0.6667, 0.3333, 0.3784], ["Ga", 0.8333, 0.6667, 0.3784], ["Ga", 0.8333, 0.1667, 0.3784], ["N", 0.1667, 0.6667, 0.3647], ["N", 0.3333, 1.0, 0.3647], ["N", 0.1667, 0.1667, 0.3647], ["N", 0.3333, 0.5, 0.3647], ["N", 0.5, 0.8333, 0.3647], ["N", 0.5, 0.3333, 0.3647], ["N", 0.6667, 0.6667, 0.3647], ["N", 0.8333, 1.0, 0.3647], ["N", 0.6667, 0.1667, 0.3647], ["N", 0.8333, 0.5, 0.3647], ["N", 0.0, 0.8333, 0.3647], ["N", 1.0, 0.3333, 0.3647], ["H", 0.3333, 1.0, 0.3428], ["H", 0.1667, 0.1667, 0.3428], ["H", 0.3333, 0.5, 0.3428], ["H", 0.5, 0.8333, 0.3428], ["H", 0.6667, 0.6667, 0.3428], ["H", 0.6667, 0.1667, 0.3428], ["H", 0.8333, 0.5, 0.3428], ["H", 0.0, 0.8333, 0.3428], ["H", 1.0, 0.3333, 0.3428], ["Ga", 0.9992, 0.4962, 0.9986], ["Ga", 0.1664, 0.8307, 0.0081], ["Ga", 0.0119, 0.0077, 0.999], ["Ga", 0.1692, 0.3378, 0.9976], ["Ga", 0.3331, 0.6745, 0.9977], ["Ga", 0.3426, 0.1626, 0.0004], ["Ga", 0.4973, 0.4956, 0.9981], ["Ga", 0.6668, 0.8278, 0.9979], ["Ga", 0.5003, 0.9964, 0.0088], ["Ga", 0.671, 0.3399, 0.0007], ["Ga", 0.8364, 0.6686, 0.9975], ["Ga", 0.8349, 0.1636, 0.9963], ["N", 0.1644, 0.6631, 0.0145], ["N", 0.3333, 0.995, 0.0169], ["N", 0.1778, 0.1735, 0.013], ["N", 0.3343, 0.5063, 0.0123], ["N", 0.5034, 0.8316, 0.0144], ["N", 0.5021, 0.3325, 0.0144], ["N", 0.6675, 0.6619, 0.0128], ["N", 0.8373, 0.9991, 0.012], ["N", 0.6684, 0.1669, 0.013], ["N", 0.8385, 0.5046, 0.0136], ["N", 0.0014, 0.8357, 0.0138], ["N", 0.9986, 0.3293, 0.0127], ["Ga", 0.1663, 0.6636, 0.0562], ["Ga", 0.333, 0.001, 0.0583], ["Ga", 0.1682, 0.1686, 0.0548], ["Ga", 0.3335, 0.5003, 0.0542], ["Ga", 0.5005, 0.83, 0.0562], ["Ga", 0.5004, 0.3343, 0.0554], ["Ga", 0.6665, 0.6652, 0.0544], ["Ga", 0.8335, 0.0001, 0.0541], ["Ga", 0.6701, 0.1695, 0.0559], ["Ga", 0.8349, 0.5019, 0.055], ["Ga", 0.9972, 0.8333, 0.056], ["Ga", 0.0001, 0.3324, 0.0544], ["N", 0.0, 0.5, 0.0693], ["N", 0.1667, 0.8333, 0.0693], ["N", 0.0, 0.0, 0.0693], ["N", 0.1667, 0.3333, 0.0693], ["N", 0.3333, 0.6667, 0.0693], ["N", 0.3333, 0.1667, 0.0693], ["N", 0.5, 0.5, 0.0693], ["N", 0.6667, 0.8333, 0.0693], ["N", 0.5, 0.0, 0.0693], ["N", 0.6667, 0.3333, 0.0693], ["N", 0.8333, 0.6667, 0.0693], ["N", 0.8333, 0.1667, 0.0693], ["Ga", 0.0, 0.5, 0.1112], ["Ga", 0.1667, 0.8333, 0.1112], ["Ga", 0.0, 0.0, 0.1112], ["Ga", 0.1667, 0.3333, 0.1112], ["Ga", 0.3333, 0.6667, 0.1112], ["Ga", 0.3333, 0.1667, 0.1112], ["Ga", 0.5, 0.5, 0.1112], ["Ga", 0.6667, 0.8333, 0.1112], ["Ga", 0.5, 0.0, 0.1112], ["Ga", 0.6667, 0.3333, 0.1112], ["Ga", 0.8333, 0.6667, 0.1112], ["Ga", 0.8333, 0.1667, 0.1112], ["N", 0.1667, 0.6667, 0.125], ["N", 0.3333, 1.0, 0.125], ["N", 0.1667, 0.1667, 0.125], ["N", 0.3333, 0.5, 0.125], ["N", 0.5, 0.8333, 0.125], ["N", 0.5, 0.3333, 0.125], ["N", 0.6667, 0.6667, 0.125], ["N", 0.8333, 1.0, 0.125], ["N", 0.6667, 0.1667, 0.125], ["N", 0.8333, 0.5, 0.125], ["N", 0.0, 0.8333, 0.125], ["N", 1.0, 0.3333, 0.125], ["Ga", 0.1667, 0.6667, 0.1669], ["Ga", 0.3333, 1.0, 0.1669], ["Ga", 0.1667, 0.1667, 0.1669], ["Ga", 0.3333, 0.5, 0.1669], ["Ga", 0.5, 0.8333, 0.1669], ["Ga", 0.5, 0.3333, 0.1669], ["Ga", 0.6667, 0.6667, 0.1669], ["Ga", 0.8333, 1.0, 0.1669], ["Ga", 0.6667, 0.1667, 0.1669], ["Ga", 0.8333, 0.5, 0.1669], ["Ga", 0.0, 0.8333, 0.1669], ["Ga", 1.0, 0.3333, 0.1669], ["N", 0.0, 0.5, 0.1806], ["N", 0.1667, 0.8333, 0.1806], ["N", 0.0, 0.0, 0.1806], ["N", 0.1667, 0.3333, 0.1806], ["N", 0.3333, 0.6667, 0.1806], ["N", 0.3333, 0.1667, 0.1806], ["N", 0.5, 0.5, 0.1806], ["N", 0.6667, 0.8333, 0.1806], ["N", 0.5, 0.0, 0.1806], ["N", 0.6667, 0.3333, 0.1806], ["N", 0.8333, 0.6667, 0.1806], ["N", 0.8333, 0.1667, 0.1806], ["Ga", 0.0, 0.5, 0.2225], ["Ga", 0.1667, 0.8333, 0.2225], ["Ga", 0.0, 0.0, 0.2225], ["Ga", 0.1667, 0.3333, 0.2225], ["Ga", 0.3333, 0.6667, 0.2225], ["Ga", 0.3333, 0.1667, 0.2225], ["Ga", 0.5, 0.5, 0.2225], ["Ga", 0.6667, 0.8333, 0.2225], ["Ga", 0.5, 0.0, 0.2225], ["Ga", 0.6667, 0.3333, 0.2225], ["Ga", 0.8333, 0.6667, 0.2225], ["Ga", 0.8333, 0.1667, 0.2225], ["N", 0.1667, 0.6667, 0.2362], ["N", 0.3333, 1.0, 0.2362], ["N", 0.1667, 0.1667, 0.2362], ["N", 0.3333, 0.5, 0.2362], ["N", 0.5, 0.8333, 0.2362], ["N", 0.5, 0.3333, 0.2362], ["N", 0.6667, 0.6667, 0.2362], ["N", 0.8333, 1.0, 0.2362], ["N", 0.6667, 0.1667, 0.2362], ["N", 0.8333, 0.5, 0.2362], ["N", 0.0, 0.8333, 0.2362], ["N", 1.0, 0.3333, 0.2362], ["H", 0.3333, 1.0, 0.258], ["H", 0.1667, 0.1667, 0.258], ["H", 0.3333, 0.5, 0.258], ["H", 0.5, 0.8333, 0.258], ["H", 0.6667, 0.6667, 0.258], ["H", 0.6667, 0.1667, 0.258], ["H", 0.8333, 0.5, 0.258], ["H", 0.0, 0.8333, 0.258], ["H", 1.0, 0.3333, 0.258], ["O", 0.5489, 0.2024, 0.7128], ["Nd", 0.6707, 0.5025, 0.9298], ["Nd", 0.3887, 0.5978, 0.8176], ["O", 0.9754, 0.2955, 0.8682], ["Nd", 0.7774, 0.9602, 0.7842], ["O", 0.2323, 0.0054, 0.7974], ["O", 0.1882, 0.6026, 0.9047], ["O", 0.7754, 0.7517, 0.783], ["O", 0.4271, 0.6425, 0.7092], ["Nd", 0.5174, 0.231, 0.8663], ["O", 0.9703, 0.0655, 0.6784], ["O", 0.3107, 0.5499, 0.7692], ["O", 0.2481, 0.313, 0.6971], ["O", 0.5302, 0.5627, 0.9039], ["Nd", 0.3334, 0.2474, 0.8054], ["Nd", 0.957, 0.3361, 0.9254], ["O", 0.0992, 0.7721, 0.8807], ["Nd", 0.5302, 0.797, 0.6728], ["O", 0.9277, 0.9684, 0.7427], ["O", 0.7651, 0.1358, 0.8174], ["O", 0.739, 0.7405, 0.8416], ["Hf", 0.8342, 0.0223, 0.7124], ["O", 0.9681, 0.0777, 0.8421], ["Nd", 0.8107, 0.3623, 0.7331], ["O", 0.3998, 0.8987, 0.6973], ["O", 0.8124, 0.1578, 0.9572], ["O", 0.8591, 0.6888, 0.9581], ["O", 0.8127, 0.6674, 0.6377], ["O", 0.752, 0.8178, 0.6952], ["Hf", 0.1423, 0.2251, 0.8704], ["O", 0.3071, 0.253, 0.7552], ["Nd", 0.3115, 0.7867, 0.8707], ["O", 0.4899, 0.0116, 0.859], ["O", 0.0654, 0.0604, 0.898], ["O", 0.37, 0.9423, 0.7548], ["Nd", 0.7384, 0.0808, 0.8671], ["Hf", 0.8788, 0.8501, 0.6611], ["O", 0.3225, 0.7164, 0.9607], ["O", 0.7158, 0.205, 0.9014], ["O", 0.0252, 0.4701, 0.7517], ["O", 0.654, 0.8099, 0.9598], ["Nd", 0.5773, 0.1433, 0.9405], ["Hf", 0.1861, 0.1625, 0.6682], ["O", 0.4885, 0.2581, 0.9135], ["Nd", 0.1403, 0.3437, 0.7455], ["O", 0.2509, 0.7224, 0.8237], ["Hf", 0.7245, 0.2942, 0.8033], ["Nd", 0.2471, 0.1963, 0.9357], ["O", 0.8091, 0.183, 0.64], ["O", 0.0082, 0.1925, 0.7821], ["O", 0.1707, 0.3431, 0.9582], ["Nd", 0.9776, 0.8659, 0.8594], ["Nd", 0.0588, 0.6853, 0.9296], ["O", 0.7259, 0.8616, 0.6395], ["Nd", 0.1764, 0.9911, 0.7495], ["Hf", 0.7342, 0.6031, 0.8105], ["O", 0.3659, 0.1117, 0.9642], ["Nd", 0.9535, 0.5168, 0.861], ["O", 0.6796, 0.3805, 0.6407], ["Hf", 0.5348, 0.0259, 0.7297], ["Hf", 0.4848, 0.6868, 0.7491], ["O", 0.005, 0.5281, 0.6431], ["Nd", 0.2297, 0.8837, 0.6702], ["Nd", 0.4675, 0.3755, 0.719], ["O", 0.1558, 0.2909, 0.6389], ["O", 0.9725, 0.7438, 0.6814], ["O", 0.0487, 0.0193, 0.9607], ["O", 0.2115, 0.0357, 0.6967], ["O", 0.8828, 0.4981, 0.9081], ["O", 0.7034, 0.9048, 0.8961], ["O", 0.4748, 0.4622, 0.9597], ["O", 0.8307, 0.3644, 0.6845], ["O", 0.5182, 0.1976, 0.8113], ["Nd", 0.6079, 0.1685, 0.6646], ["O", 0.0272, 0.7567, 0.7522], ["O", 0.4558, 0.9473, 0.6401], ["Nd", 0.9924, 0.3134, 0.6681], ["O", 0.7258, 0.3893, 0.8424], ["O", 0.7736, 0.4731, 0.7803], ["O", 0.7257, 0.5113, 0.7041], ["O", 0.0114, 0.502, 0.96], ["Nd", 0.4131, 0.9561, 0.803], ["Nd", 0.0588, 0.629, 0.7862], ["O", 0.2021, 0.3543, 0.8295], ["O", 0.5726, 0.5717, 0.7472], ["O", 0.8228, 0.7401, 0.8976], ["O", 0.9332, 0.6683, 0.8268], ["O", 0.3416, 0.1531, 0.6441], ["O", 0.4472, 0.6315, 0.6312], ["O", 0.6757, 0.1693, 0.7634], ["O", 0.224, 0.3501, 0.9029], ["O", 0.5275, 0.8057, 0.7909], ["O", 0.9515, 0.4128, 0.8137], ["Hf", 0.8369, 0.5339, 0.6666], ["O", 0.2942, 0.1902, 0.856], ["Nd", 0.8186, 0.7124, 0.7344], ["Nd", 0.8486, 0.8982, 0.9341], ["Nd", 0.3463, 0.5542, 0.932], ["O", 0.5234, 0.4842, 0.8156], ["O", 0.6836, 0.3462, 0.9619], ["O", 0.9364, 0.2331, 0.7171], ["O", 0.6735, 0.0399, 0.6938], ["Hf", 0.9944, 0.2574, 0.8202], ["Hf", 0.6369, 0.72, 0.8784], ["O", 0.6457, 0.9094, 0.7406], ["O", 0.4629, 0.706, 0.8613], ["O", 0.0581, 0.9726, 0.6374]]}, "definitions": "The barrier for holes is the channel's valence edge less the insulator's, and that for electrons is the insulator's conduction edge less the channel's. By our own rule, the glass's valence edge passes over one filled level for every 20 anions, which in oxides usually puts it 0.2 to 0.7 eV under the highest, and with nitrogen can put it further. Its conduction edge passes over up to as many empty levels that are spread over fewer than ten atoms.", "run_times": ["r²SCAN and HSE06 on the channel's crystal in our DFT code (4 atoms): 11 s on 16 vCPUs (Intel Xeon).", "melt, quench and vibrations of the glass with PET-MAD, 6 runs (98 atoms): 1,223 to 2,092 s each on 4 vCPUs (AMD EPYC, Intel Xeon).", "r²SCAN relaxation of the glass in our DFT code, 6 runs (98 atoms): 242 to 1,511 s each on 16 vCPUs (Intel Xeon).", "levels of the glass in our DFT code, once with HSE06 and twice with dielectric-dependent PBE0, 6 runs (98 atoms): 516 to 1,019 s each on 16 vCPUs (Intel Xeon).", "melt and quench of the insulator on the channel with PET-MAD, 10 runs (275 atoms): 570 to 1,276 s each on 16 vCPUs (AMD EPYC, Intel Xeon).", "r²SCAN relaxation of the stack in our DFT code, 10 runs (365 atoms): 674 to 1,473 s each on 16 vCPUs (Intel Xeon)."]}